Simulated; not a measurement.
{"formula": "Ag6GeO4(SO4)", "space_group": "I4_1/amd", "property": "Raman spectrum", "method": {"name": "harmonic modes at Γ, from force constants by perturbation theory in r²SCAN", "program": "The DFT code, with our own scripts for the modes and their symmetries", "known_error": "In our tests on 8 metals, half of 23 measured Raman lines were met within 2.1%, but three were 13 to 15% off."}, "notes": ["Only a few kinds of bond are examined in naming a mode's motion, so it may also stretch others.", "The lines' areas aren't calculated.", "The k-points can move a metal's low modes far: in our tests a denser mesh raised one by half in one metal, and made a large imaginary one real in another.", "The remaining notes are on the crystal's structure and ground state.", "r²SCAN puts Cu's and Ag's filled d levels too high, so such a compound's gap is typically 0.8 to 1.5 eV too narrow, and can close."], "caution": "Some of these results are doubtful; see the notes after them.", "values": {"lines_allowed_by_symmetry": 31, "strongest_line_cm-1": null, "strongest_line_percent_of_area": null, "strongest_line_efficiency_1e-9_per_cm_per_sr": null, "total_efficiency_1e-9_per_cm_per_sr": null, "lines": [{"frequency_cm-1": 56, "symmetry": "Eg", "kinetic_energy_and_motion": "Ag 88%"}, {"frequency_cm-1": 61, "symmetry": "Eg", "kinetic_energy_and_motion": "Ag 81%"}, {"frequency_cm-1": 65, "symmetry": "B2g", "kinetic_energy_and_motion": "Ag 99%"}, {"frequency_cm-1": 69, "symmetry": "Eg", "kinetic_energy_and_motion": "Ag 88%"}, {"frequency_cm-1": 76, "symmetry": "A1g", "kinetic_energy_and_motion": "Ag 99%"}, {"frequency_cm-1": 80, "symmetry": "B1g", "kinetic_energy_and_motion": "Ag 91%"}, {"frequency_cm-1": 98, "symmetry": "B1g", "kinetic_energy_and_motion": "Ag 68%, O 18%"}, {"frequency_cm-1": 109, "symmetry": "Eg", "kinetic_energy_and_motion": "Ag 84%, O 16%"}, {"frequency_cm-1": 111, "symmetry": "Eg", "kinetic_energy_and_motion": "Ag 63%, Ge 25%"}, {"frequency_cm-1": 118, "symmetry": "B2g", "kinetic_energy_and_motion": "Ag 92%"}, {"frequency_cm-1": 129, "symmetry": "Eg", "kinetic_energy_and_motion": "O 61%, Ag 26%; stretches Ag–O"}, {"frequency_cm-1": 130, "symmetry": "A1g", "kinetic_energy_and_motion": "Ag 100%"}, {"frequency_cm-1": 146, "symmetry": "B1g", "kinetic_energy_and_motion": "O 42%, Ag 38%, S 18%"}, {"frequency_cm-1": 154, "symmetry": "Eg", "kinetic_energy_and_motion": "O 48%, Ag 30%, Ge 17%; stretches Ag–O"}, {"frequency_cm-1": 174, "symmetry": "Eg", "kinetic_energy_and_motion": "O 53%, Ge 22%, Ag 16%; stretches Ag–O"}, {"frequency_cm-1": 192, "symmetry": "B1g", "kinetic_energy_and_motion": "Ge 68%, O 28%; shifts GeO₄ groups"}, {"frequency_cm-1": 320, "symmetry": "Eg", "kinetic_energy_and_motion": "O 76%, Ag 19%; turns GeO₄ groups"}, {"frequency_cm-1": 361, "symmetry": "A1g", "kinetic_energy_and_motion": "O 100%; bends GeO₄ groups"}, {"frequency_cm-1": 388, "symmetry": "B1g", "kinetic_energy_and_motion": "O 91%; bends GeO₄ groups"}, {"frequency_cm-1": 425, "symmetry": "Eg", "kinetic_energy_and_motion": "O 87%; bends GeO₄ groups"}, {"frequency_cm-1": 441, "symmetry": "A1g", "kinetic_energy_and_motion": "O 100%; bends SO₄ groups"}, {"frequency_cm-1": 449, "symmetry": "B2g", "kinetic_energy_and_motion": "O 95%; stretches Ag–O"}, {"frequency_cm-1": 474, "symmetry": "B2g", "kinetic_energy_and_motion": "O 96%; stretches Ag–O"}, {"frequency_cm-1": 589, "symmetry": "B1g", "kinetic_energy_and_motion": "O 78%, S 22%; bends SO₄ groups"}, {"frequency_cm-1": 595, "symmetry": "Eg", "kinetic_energy_and_motion": "O 77%, S 23%; bends SO₄ groups"}, {"frequency_cm-1": 705, "symmetry": "Eg", "kinetic_energy_and_motion": "O 82%, Ge 18%; stretches Ge–O antisymmetrically"}, {"frequency_cm-1": 709, "symmetry": "B1g", "kinetic_energy_and_motion": "O 81%, Ge 18%; stretches Ge–O antisymmetrically"}, {"frequency_cm-1": 717, "symmetry": "A1g", "kinetic_energy_and_motion": "O 100%; stretches Ge–O symmetrically"}, {"frequency_cm-1": 966, "symmetry": "A1g", "kinetic_energy_and_motion": "O 100%; stretches S–O symmetrically"}, {"frequency_cm-1": 1076, "symmetry": "Eg", "kinetic_energy_and_motion": "O 56%, S 44%; stretches S–O antisymmetrically"}, {"frequency_cm-1": 1081, "symmetry": "B1g", "kinetic_energy_and_motion": "O 57%, S 43%; stretches S–O antisymmetrically"}], "optical_modes_by_where_symmetry_allows_them": {"Raman": "6A1g + 8B1g + 4B2g + 13Eg", "infrared": "8A2u + 12Eu", "neither Raman nor infrared": "3A1u + 4A2g + 3B1u + 7B2u"}}, "structure": {"origin_choice": 2, "cell": {"a": 6.981, "c": 18.301}, "sites": [["Ag", "8e", 0, 0.25, 0.1077], ["Ag", "16f", 0.2098, 0, 0], ["Ge", "4a", 0, 0.75, 0.125], ["S", "4b", 0, 0.25, 0.375], ["O", "16h", 0, 0.0412, 0.8209], ["O", "16h", 0, 0.0758, 0.4217]], "relaxed_in": "r²SCAN", "starting_structure": "a measured one from the Crystallography Open Database"}, "ground_state": {"method": "r²SCAN", "program": "dft", "energy_above_hull_meV_per_atom": 0, "magnetic_order": "none"}, "notes_on_the_results": {"notes": ["In r²SCAN the crystal has no gap, so any laser would be in resonance.", "A separate calculation of its harmonic spectrum, by frozen waves, found no imaginary mode at its own wavevectors."]}, "run_times": {"this_property": ["r²SCAN DFPT Γ-point phonons with their ground state (32 atoms, 200 k-points): 3.2 h on 16 vCPUs (AMD EPYC)."]}}